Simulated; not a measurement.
{"step": "Ru(acac)3* → Ru(acac)2* + acac*", "covered_by": "acac*, 2 in the cell, or 1.2 a nm²", "abbreviations": {"acac": "acetylacetonate, C5H7O2"}, "face": "Ru(10-15)", "about": "Part of a network of reactions for the thermal atomic layer deposition of Ru on itself. The slab was cut from the crystal at rev-vdW-DF2's lattice (a = 2.711, c = 4.276 Å), and is 7.2 Å thick, with its lowest 50% of atoms held. It has narrow (0001) terraces, between steps of both close-packed sorts. In rev-vdW-DF2's tests of this slab with Cl, CO and an adatom, a finer k-mesh than the energies' moved an energy of adsorption by up to 0.01 eV (0.6%), a wider cell (where the site was the same) by 0.01 eV (0.6%), and more held layers by 0.13 eV (7.0%), where the percentages are of those energies' mean size.", "method": "Plane-wave PAW DFT in our DFT code. rev-vdW-DF2 made the structures and vibrations, from starts that learned potentials proposed, and r²SCAN+rVV10, optB88-vdW and RPBE are single points on those structures. optB88-vdW is close kin to rev-vdW-DF2, so their agreement shows little. RPBE has no dispersion, so it binds large fragments too weakly, to the slab and to each other. A star marks what is adsorbed. Energies are electronic, with no zero-point energy unless they say so. PET-MAD ran with D3 dispersion. The slab is Ru100, with its lowest 50 atoms held, in a cell of 1.69 nm² by 27.5 Å, with a dipole correction. Its k-mesh is 2×2 shifted for structures and 2×2 shifted for energies, which are extrapolated from a Gaussian smearing of 0.2 eV. Each energy had a search for lower electronic states. rev-vdW-DF2's also tested for a magnet, and the other methods have spin only where it found one. In a bond or a structure the slab's atoms are marked (s) and the layer's (l), and z is from the slab's highest atom under the layer alone. Atoms count as bonded within 1.22 times the sum of their covalent radii plus 0.1 Å, and hollows of different stacking aren't told apart. Wavenumbers are with the slab held still, so by the reduced mass the stretch of a bond to one of its atoms is too low, by up to about half where that atom is much the lighter. The layer is held still too, so the stretch of a heavy atom's bond to one of its light atoms can be several times too low. The layer's copies are spectators, and whatever the equation names is added to them. Every structure has that same count, which stay whole on the slab but are arranged anew, and its energy is taken against the layer alone, as its own search arranged it, which needn't be the lowest way. What is added can squeeze the spectators into the rest of a small cell, which can cost more than on a wide face at this coverage. Only a metal atom that is added, bare or in a complex, may bond to spectators, and not if one of its ligands is their like. Any other bond to one counts as another species, and so as another step. Whether such a layer would form, or last at a process's temperature, isn't tested here. Each reactant and product is at its lowest found, in a cell of its own with the whole layer. But Ru(acac)3* was sought by landing the free molecule, so a lower form may lie behind a barrier. A path may pass through such a form, and the values still count from the given one.", "the_layer_alone_in_rev-vdW-DF2": {"copies_by_their_bonds": {"O to 2 Ru (×2)": 1, "C to 1 Ru (×2); O to 1 Ru (×2)": 1}}, "search": "The learned potential PET-MAD began 32 scans, tried tops in 64 further arrangements of the spectators, and refined the lowest. A further search put DFT's top on the clean face among the spectators. Another search began from a low pose of Ru(acac)3* that DFT had relaxed. DFT tried only the lowest few paths, and a lower one may exist. Moves between sites, of the spectators too, are taken to be faster than the step.", "known_errors": ["Against 15 barriers of small molecules on Ru, Rh, Ir and NiAl, derived from measurements (three are those of functionals that match molecular beams, one of them RPBE), the mean absolute error was 0.41 eV (46% of the mean size) in rev-vdW-DF2, 0.50 (55%) in r²SCAN+rVV10, 0.35 (39%) in optB88-vdW and 0.16 (18%) in RPBE. On average rev-vdW-DF2 put the 7 from the gas 0.56 eV (77%) too low, the 5 splittings on the surface 0.29 eV (31%) too low and the 3 recombinations 0.28 eV (22%) too high. In rev-vdW-DF2, 29 differences between them of over 0.2 eV (0.87 on average) were 58% off, and 86% had the right sign. So rev-vdW-DF2 missed our pass mark (0.2 eV and 25%, with differences under 50% off and 85% right in sign). RPBE met it. Trends between faces are barely tested. No measured case had a halogen, a precursor or a large ligand, or was on Mo or a silicide.", "In all 26 whole reactions that were checked against tabulated enthalpies (of metal halides, carbonyls and RuO₄), all four methods put the way from the gaseous precursor to the film too far uphill, by a mean 1.6 to 1.9 eV a molecule (47% to 57% of the mean size). Their spread doesn't show this error, and how it's shared among the steps is unknown.", "That check is of clean faces. Among spectators only two values were checked, water's binding among O on Ru and CO's barrier to burning among O on Rh (with 0.44 of a layer, against the measured 0.5), and the mean absolute error was 0.18 eV (20% of the mean size) in rev-vdW-DF2, 0.33 (37%) in r²SCAN+rVV10, 0.18 (21%) in optB88-vdW and 0.27 (30%) in RPBE. These are too few for a pass.", "A lower arrangement may exist. A fragment that is no step's reactant has seldom had such a start.", "Of 161 random states and tops on covered faces, a search twice as long from another seed found one lower by over 0.1 eV for 29 (18%), by 1.12 eV at most, and only a higher one for 25. It found one for 1 of the 2 that had none.", "In 14 random cases with no spin in the narrower cells, VASP's r²SCAN+rVV10 gave the saddles' heights over their two ends within 0.008 eV of this program's on average (1.0% of their mean size), and 0.04 eV at worst."], "outcome": "The top is a saddle that was converged on DFT's forces, with a negative curvature along its mode. DFT relaxations from its two sides gave the structures before and after it. Those could stop at 0.05 eV/Å, so either may be a shelf and no true minimum.", "top_above_the_reactants_eV": {"covered": {"rev-vdW-DF2": 0.61, "r²SCAN+rVV10": 0.78, "optB88-vdW": 0.5, "RPBE": 0.1, "range": "0.68 eV, 137% of their mean size (0.28 eV without RPBE)"}, "clean": {"rev-vdW-DF2": 0.64, "r²SCAN+rVV10": 0.67, "optB88-vdW": 0.75, "RPBE": 0.97}}, "top_above_the_free_molecule_eV": {"covered": {"rev-vdW-DF2": -3.97, "r²SCAN+rVV10": -4.68, "optB88-vdW": -4.06, "RPBE": 1.3, "range": "5.98 eV, 171% of their mean size (0.71 eV without RPBE)", "signs": "differ, but only by RPBE's"}, "clean": {"rev-vdW-DF2": -4.96, "r²SCAN+rVV10": -5.76, "optB88-vdW": -4.88, "RPBE": -0.48}}, "rise_of_the_top_from_the_clean_face_eV": {"rev-vdW-DF2": 0.99, "r²SCAN+rVV10": 1.07, "optB88-vdW": 0.81, "RPBE": 1.78, "range": "0.97 eV, 83% of their mean size (0.26 eV without RPBE)", "signs": "agree"}, "entrance": "PET-MAD pressed the molecule through the layer onto the slab and lifted it off in several ways, and DFT relaxed only the highest point of the lowest one or two, with the height of its centre held and springs that keep its bonds from stretching far, which can raise it. A point whose layer then moved by over 0.8 Å is passed over, so the easiest way in may be lower. It lay 4.9 Å from the slab, and at -0.24 eV against the free molecule in rev-vdW-DF2. So no clear barrier over the gas was seen, but the potential may hide one further in. The layer moved by up to 0.5 Å in that relaxation, so a point further in may lie higher.", "rates": {"about": "By transition-state theory, at kT/h over the highest in free energy of the top and the two sides, with no tunnelling, diffusion or count of equivalent paths. Where two fragments meet, a constant is per site, and is to be multiplied by both coverages. The adsorbate's atoms vibrate harmonically on a rigid slab, with imaginary modes and those under 50 cm⁻¹ raised to that, which understates the entropy of what is loosely bound. They leave out the layer's own vibrations and the entropy of its arrangements. The products apart have no energy here, so no rise to them is counted.", "°C": [200, 300, 400], "forward": {"rev-vdW-DF2_zero_point_change_to_the_top_eV": -0.06, "rev-vdW-DF2_prefactor_over_the_top_at_300_°C_per_s": "3.1e+13", "log10_rate_constant_per_s": {"rev-vdW-DF2": [7.6, 8.7, 9.5], "r²SCAN+rVV10": [5.8, 7.2, 8.2], "optB88-vdW": [8.8, 9.7, 10.3], "RPBE": [13.0, 13.1, 13.1], "range": [7.2, 5.9, 4.9], "range_without_RPBE": [3.0, 2.5, 2.1]}}, "from_the_gas": {"about": "Of an ideal gas that is trapped at every collision, and then either leaves or takes this step, on 15 sites a nm². It assumes a free way to where the path begins, which may be a ready hole in the layer, so the real chance may be orders of magnitude lower.", "collisions_per_site_and_s_at_10_Pa": [4000.0, 3700.0, 3400.0], "log10_chance_per_collision_if_the_way_in_is_free": {"rev-vdW-DF2": [0.0, 0.0, 0.0], "r²SCAN+rVV10": [0.0, 0.0, 0.0], "optB88-vdW": [0.0, 0.0, 0.0], "RPBE": [-23.7, -21.4, -19.8], "range": [23.7, 21.4, 19.8], "range_without_RPBE": [0.0, 0.0, 0.0]}}}, "in_rev-vdW-DF2": {"apart": {"Ru(acac)3*": "Ru to 2 Ru; O to 1 Ru (×5); C to 1 Ru (×4)"}, "along_the_path": {"before": {"eV_against_the_top_on_the_structures_mesh": -0.21, "parting_Ru1–O43_Å": 2.2, "bonded": "Ru to 3 Ru; O to 1 Ru (×5); C to 1 Ru (×5)"}, "top": {"eV_against_the_top_on_the_structures_mesh": 0.0, "parting_Ru1–O43_Å": 2.74, "bonded": "Ru to 4 Ru; O to 1 Ru (×5); C to 1 Ru (×5)"}, "after": {"eV_against_the_top_on_the_structures_mesh": -0.19, "parting_Ru1–O43_Å": 3.21, "bonded": "Ru to 5 Ru; O to 1 Ru (×5); C to 1 Ru (×5)"}}, "at_the_top": {"bonds_to_the_slab_Å": {"Ru1–Ru(s)": [2.76, 2.78, 2.85, 3.11], "O15–Ru(s)": [2.09], "C20–Ru(s)": [2.19], "O21–Ru(s)": [2.13], "C22–Ru(s)": [2.25], "C24–Ru(s)": [2.3], "O29–Ru(s)": [2.13], "O35–Ru(s)": [2.12], "C36–Ru(s)": [2.21], "C38–Ru(s)": [2.21], "O43–Ru(s)": [2.02]}, "own_bonds_Å": {"C2–C6": 1.51, "Ru1–O7": 2.06, "C6–O7": 1.28, "C6–C8": 1.41, "C8–C10": 1.39, "C10–C11": 1.49, "Ru1–O15": 2.08, "C10–O15": 1.31, "C16–C20": 1.51, "Ru1–O21": 2.1, "C20–O21": 1.42, "C20–C22": 1.47, "C22–C24": 1.43, "C24–C25": 1.51, "Ru1–O29": 2.1, "C24–O29": 1.39, "C30–C34": 1.5, "C34–O35": 1.27, "C34–C36": 1.44, "C36–C38": 1.47, "C38–C39": 1.51, "C38–O43": 1.36}, "bader_charge_e": -1.62, "bader_charges_e": {"Ru1": 0.96, "C2": 0.02, "C6": 0.77, "O7": -1.07, "C8": -0.03, "C10": 0.65, "C11": -0.0, "O15": -1.1, "C16": 0.03, "C20": 0.34, "O21": -0.96, "C22": -0.13, "C24": 0.42, "C25": 0.04, "O29": -1.02, "C30": -0.01, "C34": 0.8, "O35": -1.1, "C36": -0.16, "C38": 0.5, "C39": 0.01, "O43": -1.01}, "work_function_eV": {"the_layer_alone": 4.25, "with_it": 3.35}, "wavenumbers_cm-1": "110i 40 58 59 73 83 87 96 103 115 120 145 154 163 168 176 181 191 196 201 204 206 221 226 229 254 260 262 266 276 286 291 292 328 352 372 380 394 411 425 428 455 486 488 509 533 535 544 560 589 622 627 651 669 766 767 791 796 864 869 900 920 925 939 974 991 994 995 999 1003 1005 1005 1006 1010 1014 1040 1122 1125 1178 1180 1181 1212 1250 1255 1318 1324 1341 1342 1344 1350 1354 1367 1387 1395 1399 1405 1409 1411 1414 1417 1420 1421 1422 1431 1434 1457 1482 1533 2687 2850 2883 2905 2918 2926 2945 2981 3000 3001 3001 3019 3019 3041 3041 3044 3044 3056 3069 3083 3108", "to_the_nearest_spectators_Å": ["O35–H(l) 2.32", "H41–O(l) 2.35"], "structure_Å": "Ru1 0.00 0.00 0.98; C2 -0.28 -0.16 5.33; H3 -0.42 0.59 6.11; H4 0.62 -0.75 5.56; H5 -1.13 -0.86 5.33; C6 -0.13 0.45 3.96; O7 -0.09 -0.39 3.00; C8 -0.05 1.85 3.82; H9 -0.16 2.44 4.72; C10 0.23 2.54 2.65; C11 0.34 4.03 2.65; H12 1.34 4.34 2.31; H13 0.15 4.46 3.64; H14 -0.41 4.44 1.93; O15 0.41 1.98 1.48; C16 -3.60 0.49 2.83; H17 -3.88 1.52 2.56; H18 -4.50 0.01 3.24; H19 -2.83 0.52 3.62; C20 -3.09 -0.26 1.62; O21 -2.05 0.45 0.96; C22 -2.83 -1.69 1.86; H23 -3.48 -2.10 2.64; C24 -1.65 -2.47 1.68; C25 -1.33 -3.49 2.74; H26 -2.21 -4.06 3.06; H27 -0.58 -4.20 2.37; H28 -0.89 -2.95 3.60; O29 -0.48 -2.04 1.05; C30 6.86 -0.77 2.72; H31 7.17 0.22 3.10; H32 7.69 -1.12 2.07; H33 6.72 -1.49 3.54; C34 5.65 -0.61 1.85; O35 5.66 0.40 1.08; C36 4.63 -1.62 1.88; H37 4.90 -2.50 2.46; C38 3.17 -1.43 1.78; C39 2.33 -2.49 2.45; H40 2.27 -2.27 3.54; H41 2.76 -3.48 2.29; H42 1.31 -2.47 2.04; O43 2.62 -0.19 1.75; Ru(s) 0.67 -0.80 -1.58; Ru(s) -0.61 1.60 -1.63; Ru(s) -1.97 -0.57 -0.91; Ru(s) 2.58 0.22 -0.22; Ru(s) 1.37 2.68 -0.23; Ru(s) -4.45 -0.52 -0.08; Ru(s) -3.13 -2.87 -0.04; Ru(s) -0.65 -3.02 -0.83; Ru(s) 5.15 0.13 -0.96; Ru(s) 3.96 -2.07 -0.18; H(l) 5.66 2.47 2.12; O(l) 4.49 -4.99 1.76"}}, "notes": ["In RPBE the reactant lies above the free molecule at this structure, so barriers and rates from that state mean little there."], "run_times": ["a search for a fragment's layers with the learned potential PET-MAD (240 atoms): 7,437 s on 16 vCPUs (AMD EPYC).", "anneals by molecular dynamics, and relaxations with a learned potential, and not DFT (128 atoms): 125 s on one shared H100.", "relaxations with a learned potential, and not DFT (128 atoms): 3 s on one shared H100.", "rev-vdW-DF2 relaxation of a slab in our DFT code, 4 runs (128 atoms): 273 to 844 s each on 16 vCPUs (AMD EPYC).", "rev-vdW-DF2 single point on a slab in our DFT code, with a search for lower electronic states, 3 runs (128 to 171 atoms): 76 to 2,286 s each on 16 vCPUs (AMD EPYC, Intel Xeon).", "a search for a fragment's poses with the learned potential PET-MAD (143 atoms): 3,993 s on 16 vCPUs (Intel Xeon).", "a search for a step's saddles with the learned potential PET-MAD, 4 runs (143 to 171 atoms): 1,035 to 4,300 s each on 16 vCPUs (AMD EPYC, Intel Xeon).", "a search for a fragment's poses among spectators with the learned potential PET-MAD (171 atoms): 4,364 s on 16 vCPUs (Intel Xeon).", "rev-vdW-DF2 search for a saddle and its ends in our DFT code, with the learned potential PET-MAD choosing the steps, 3 runs (171 atoms): 1,355 to 5,093 s each on 16 vCPUs (AMD EPYC, Intel Xeon).", "r²SCAN+rVV10 single point on a slab in our DFT code, with a search for lower electronic states, 2 runs (128 to 171 atoms): 462 to 474 s each on 16 vCPUs (AMD EPYC).", "optB88-vdW single point on a slab in our DFT code, with a search for lower electronic states, 2 runs (128 to 171 atoms): 91 to 301 s each on 16 vCPUs (AMD EPYC, Intel Xeon).", "RPBE single point on a slab in our DFT code, with a search for lower electronic states, 2 runs (128 to 171 atoms): 73 to 142 s each on 16 vCPUs (AMD EPYC, Intel Xeon).", "rev-vdW-DF2 force constants of an adsorbate by finite differences in our DFT code, 8 runs (171 atoms): 1,377 to 5,103 s each on 16 vCPUs (AMD EPYC, Intel Xeon)."]}